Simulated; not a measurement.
{"formula": "ScPt2Si", "space_group": "Cmcm", "property": "phonon spectrum", "method": {"name": "harmonic phonons by finite displacements in r²SCAN", "program": "The DFT code for the forces and phonopy 4.13 for the interpolation, with our own scripts for the force constants and sums", "known_error": "In our tests on crystals that r²SCAN makes metals without moments, the entropy at 298 K was typically 2% from the measured one and at worst 13% too low (13 crystals), the highest optical frequency at Γ, without any longitudinal shift, typically 4% and at worst 14% (14), and the zone's boundary wasn't tested."}, "notes": ["The force constants are from frozen waves at 14 distinct wavevectors, on a superlattice that is at least 13 Å across.", "The electrons are smeared by 0.15 eV, which weakens any anomaly that comes from the Fermi surface.", "The sums over the modes are given whether or not the crystal survives to each temperature, and leave out anharmonicity, thermal expansion and the electrons' part.", "The k-points can move a metal's low modes far: in our tests a denser mesh raised one by half in one metal, and made a large imaginary one real in another.", "An instability that the Fermi surface causes between the calculated wavevectors could be missed, as could a weak one to a uniform strain.", "The Debye temperature is that of a Debye spectrum with the same mean frequency, and can lie far from the usual one, which rests on the sound waves.", "The dispersion's lines are in the reciprocal axes of the conventional cell, and run from Γ up to the wave that doubles the primitive cell. A point with * is interpolated, which is least sure for the lowest branches, and can make a real mode imaginary.", "Wavevectors q are in the reciprocal axes of the conventional cell. After ≡ comes the shortest equivalent one.", "The values leave out spin–orbit coupling."], "values": {"has_imaginary_modes": false, "highest_frequency_cm-1": 403, "optical_frequencies_at_gamma_cm-1": [71, 73, 79, 94, 99, 136, 142, 153, 158, 160, 173, 174, 184, 188, 208, 320, 325, 325, 369, 399, 403], "frequencies_at_zone_boundary_cm-1": {"q = (1/2, 1/2, 0)": [48, 57, 76, 80, 83, 90, 90, 121, 128, 136, 147, 150, 150, 175, 189, 198, 222, 224, 338, 340, 340, 360, 380, 384], "q = (0, 0, 1/2)": [50, 50, 56, 56, 94, 94, 102, 102, 139, 139, 144, 144, 170, 170, 184, 184, 186, 186, 326, 326, 371, 371, 383, 383], "q = (1, 0, 0) ≡ (0, 1, 0)": [56, 61, 61, 64, 95, 102, 108, 114, 116, 121, 146, 156, 158, 167, 188, 213, 245, 256, 324, 327, 328, 332, 358, 384], "q = (1, 0, 1/2) ≡ (0, 1, 1/2)": [65, 65, 85, 85, 98, 98, 114, 114, 128, 128, 138, 138, 178, 178, 189, 189, 245, 245, 328, 328, 344, 344, 363, 363], "q = (1/2, 1/2, 1/2)": [71, 71, 77, 77, 97, 97, 110, 110, 131, 131, 141, 141, 172, 172, 187, 187, 224, 224, 334, 334, 361, 361, 381, 381]}, "dispersion_cm-1": {"(ζ, 0, 0)": {"ζ = 0": [0, 0, 0, 71, 73, 79, 94, 99, 136, 142, 153, 158, 160, 173, 174, 184, 188, 208, 320, 325, 325, 369, 399, 403], "ζ = 1/4*": [53, 55, 68, 71, 77, 82, 96, 103, 137, 146, 147, 153, 155, 165, 167, 204, 207, 225, 327, 344, 347, 371, 372, 382], "ζ = 1/2": [49, 55, 75, 81, 81, 90, 93, 115, 128, 136, 146, 150, 151, 175, 180, 198, 223, 241, 338, 339, 339, 356, 371, 393], "ζ = 3/4*": [55, 63, 66, 80, 92, 92, 105, 119, 120, 125, 144, 153, 155, 186, 187, 208, 237, 238, 327, 331, 331, 362, 364, 379], "ζ = 1": [56, 61, 61, 64, 95, 102, 108, 114, 116, 121, 146, 156, 158, 167, 188, 213, 245, 256, 324, 327, 328, 332, 358, 384]}, "(0, ζ, 0)": {"ζ = 0": [0, 0, 0, 71, 73, 79, 94, 99, 136, 142, 153, 158, 160, 173, 174, 184, 188, 208, 320, 325, 325, 369, 399, 403], "ζ = 1/4*": [19, 23, 38, 69, 71, 83, 94, 100, 134, 143, 150, 158, 159, 181, 182, 188, 188, 209, 320, 325, 326, 365, 394, 400], "ζ = 1/2": [36, 43, 67, 69, 71, 91, 94, 100, 129, 142, 145, 158, 158, 176, 188, 204, 210, 217, 322, 325, 328, 354, 382, 393], "ζ = 3/4*": [49, 56, 65, 66, 95, 97, 101, 101, 122, 132, 146, 156, 158, 170, 188, 213, 231, 245, 323, 326, 328, 340, 366, 387], "ζ = 1": [56, 61, 61, 64, 95, 102, 108, 114, 116, 121, 146, 156, 158, 167, 188, 213, 245, 256, 324, 327, 328, 332, 358, 384]}, "(0, 0, ζ)": {"ζ = 0": [0, 0, 0, 71, 73, 79, 94, 99, 136, 142, 153, 158, 160, 173, 174, 184, 188, 208, 320, 325, 325, 369, 399, 403], "ζ = 1/8*": [14, 16, 34, 69, 72, 83, 93, 99, 137, 141, 152, 159, 160, 173, 173, 185, 188, 206, 324, 325, 325, 370, 398, 401], "ζ = 1/4*": [27, 32, 65, 66, 69, 92, 93, 97, 138, 140, 149, 154, 166, 172, 172, 185, 188, 201, 325, 325, 337, 373, 394, 396], "ζ = 3/8*": [39, 45, 59, 64, 89, 93, 96, 101, 139, 140, 146, 147, 170, 171, 176, 186, 187, 193, 325, 325, 354, 378, 385, 389], "ζ = 1/2": [50, 50, 56, 56, 94, 94, 102, 102, 139, 139, 144, 144, 170, 170, 184, 184, 186, 186, 326, 326, 371, 371, 383, 383]}}, "density_of_states": {"bin_width_cm-1": 25, "percent_of_modes": [0, 1, 12, 14, 7, 14, 8, 10, 5, 3, 0, 0, 0, 10, 9, 5, 0]}, "mean_frequency_cm-1": 187, "mean_frequency_by_element_cm-1": {"Sc": 204, "Pt": 107, "Si": 331}, "debye_temperature_of_the_mean_frequency_K": 359, "widest_gap_cm-1": 64, "branch_groups": [{"branches": 18, "range_cm-1": [0, 256], "kinetic_energy_percent": {"Pt": 66, "Sc": 30}}, {"branches": 6, "range_cm-1": [320, 403], "kinetic_energy_percent": {"Si": 88}}], "zero_point_energy_meV_per_atom": 34.8, "vibrational_free_energy_meV_per_atom": {"50 K": 34, "100 K": 30, "200 K": 11, "298 K": -18, "600 K": -149, "1000 K": -383}, "vibrational_entropy_J_per_K_mol_atoms": {"50 K": 3.8, "100 K": 11.5, "200 K": 24.1, "298 K": 32.9, "600 K": 49.5, "1000 K": 62.1}, "isochoric_heat_capacity_J_per_K_mol_atoms": {"50 K": 7.5, "100 K": 14.8, "200 K": 20.9, "298 K": 22.9, "600 K": 24.4, "1000 K": 24.7}, "isochoric_specific_heat_at_298_K_J_per_g_K": 0.198, "mean_on_site_force_constant_N_per_m": {"Sc": 119, "Pt": 155, "Si": 189}, "rms_displacement_along_one_axis_at_298_K_Å": {"Sc": 0.077, "Pt": 0.073, "Si": 0.07}, "rms_displacement_along_one_axis_at_0_K_Å": {"Sc": 0.045, "Pt": 0.031, "Si": 0.045}, "rms_displacement_by_axis_at_298_K_Å": {"Sc": {"a": 0.075, "b": 0.072, "c": 0.083}, "Pt": {"a": 0.082, "b": 0.07, "c": 0.065}, "Si": {"a": 0.07, "b": 0.071, "c": 0.069}}}, "structure": {"cell": {"a": 3.705, "b": 9.834, "c": 6.971}, "sites": [["Sc", "4c", 0, 0.049, 0.25], ["Pt", "8f", 0, 0.361, 0.0481], ["Si", "4c", 0, 0.7677, 0.25]], "relaxed_in": "r²SCAN", "starting_structure": "a calculated one from the Materials Project"}, "ground_state": {"method": "r²SCAN", "program": "dft", "energy_above_hull_meV_per_atom": 0, "magnetic_order": "none"}, "notes_on_the_results": {"notes": ["The zone's boundary is listed only where a wave doubles the cell. The softest mode there has 91% of its kinetic energy on Pt. Pt moves furthest."]}, "run_times": {"this_property": ["r²SCAN single point, 75 runs: from 19 s (8 atoms, 768 k-points) to 3.7 min (32 atoms, 192 k-points) on 16 vCPUs, summing to 96 min.", "phonopy, phonon spectrum and thermal properties from given force constants (8 atoms): 2 s on 4 vCPUs (AMD EPYC).", "phonopy, phonon density of states from given force constants (8 atoms): 2 s on 4 vCPUs (AMD EPYC).", "phonopy, phonon dispersion from given force constants (8 atoms): 1 s on 4 vCPUs (AMD EPYC).", "Together these used 26 vCPU-hours."]}}